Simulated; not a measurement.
{"material": "amorphous ScTaO₄ on SiGe", "family": "amorphous insulators on silicon, germanium and other cubic channels", "design": {"channel": "SiGe", "host": "Ta", "guest": "Sc", "share": 0.5, "nitrogen": 0}, "what": "one periodic stack of amorphous ScTaO₄ and SiGe(001), with two interfaces", "formula": "Sc20Ta20Ge44O96Si44", "method": "A stack is periodic, with two abrupt interfaces on SiGe(001), and has no native oxide, interlayer, hydrogen or fixed charge. The insulator has just enough extra anions to take the electrons of the faces' cut bonds. The channel is an unstrained, ordered cell of eight atoms, and not a random alloy. The insulator was melted and quenched between the faces by the learned potential PET-MAD, with every mass set to 25 u, under restraints that keep the channel whole, its back bonds free of anions, the anions apart and the film unpolarised. Then r²SCAN relaxed it for up to about eight steps at one k-point, with the channel's inner planes held, and lined up the two sides by the potentials at their atoms. The insulator's edges are medians over 6 cells of the glass alone, which PET-MAD quenched and r²SCAN relaxed. They are from PBE0 with 1/ε∞ of exact exchange, in one snapshot of PET-MAD's zero-point and 300 K vibrations. The channel's edges are HSE06's at r²SCAN's lattice, with the valence edge raised as spin–orbit coupling raises r²SCAN's. The code is our DFT code, but for the channel's lattice and spin–orbit shift and the glass's ε∞, which are VASP's.", "check_against_measurements": {"summary": "This method failed its check, against internal photoemission from one group on 12 channels and photoemission from seven groups on silicon. Between channels, a change in the insulator's conduction edge over the channel's valence edge was 0.68 eV off (root mean square), where 0.5 was allowed and predicting no change gives 0.70. A change of insulator was 0.69 eV off for electrons, against 0.64, and 0.87 for holes, against 0.92. Without silica, both were about twice as far off as predicting no change. Against internal photoemission, the conduction edges of insulators other than silica lay 0.5 eV too low on silicon, on average, and 0.5 eV too high on germanium. Barriers for holes were 0.7 eV too high on average, and Al₂O₃'s and HfO₂'s on silicon 0.9 to 2.3 eV too high. Nine of the alloy channels weren't compared, SiGe among them. The channel's gap, which the barrier for electrons subtracts, is unchecked, as are the density, the permittivity and the bonds.", "properties": {}}, "caveats": ["The potential feels no long-range field, and it sets where the ions near the interface end up, and so the interface's dipole. Melting eight pairs again in r²SCAN moved their mean barriers by up to 0.7 eV, and the standard errors leave that out.", "A stack has a gap if r²SCAN gives it over 0.3 eV at its one k-point. The others are averaged in, and the mean is unsound if they are the majority.", "By our own rule, a cell is partly crystallised if its cations' strongest Bragg peak is over half a perfect crystal's. Glassy ones have 0.15 to 0.4 of it, and some lie between.", "The hybrid's gaps of these glasses can miss those of real films by about 2 eV either way. Silica's is 9.9 eV against a measured 8.9 (Afanas'ev and Stesmans, 2000)."], "this_stack": {"electron_barrier_ev": 1.731, "hole_barrier_ev": 3.136, "r2scan_gap_at_one_k_point_ev": 0.476}, "mean_of_all_stacks": {"electron_barrier_ev": 1.382, "hole_barrier_ev": 3.479, "percent_with_a_gap": 90.0}, "partly_crystallised": false, "strongest_bragg_peak_of_the_cations": 0.238, "mean_atom_of_the_channel_faces": {"bonds_to_insulator_anions": 1.938, "bonds_to_insulator_cations": 0.0, "bonds_along_the_face": 0.0, "share_with_under_four_bonds": 0.062}, "largest_force_left_ev_angstrom": 0.117, "quench_ps": 14.4, "structure_from_learned_potential": {"lattice_angstrom": [[11.106, 0.0, 0.0], [0.0, 11.106, 0.0], [0.0, 0.0, 32.146]], "sites_fractional": [["Si", 0.0112, 0.0178, 0.4393], ["Ge", 0.2276, 0.2339, 0.4358], ["Si", 0.0128, 0.5182, 0.4301], ["Ge", 0.2182, 0.7296, 0.4275], ["Si", 0.5122, 0.0244, 0.4352], ["Ge", 0.7081, 0.2512, 0.4392], ["Si", 0.5225, 0.5148, 0.4322], ["Ge", 0.741, 0.7262, 0.4285], ["Si", 0.1154, 0.3721, 0.3895], ["Ge", 0.3734, 0.1248, 0.3901], ["Si", 0.1071, 0.8815, 0.3894], ["Ge", 0.3792, 0.6227, 0.3905], ["Si", 0.611, 0.3749, 0.3862], ["Ge", 0.8713, 0.1331, 0.3968], ["Si", 0.6168, 0.8779, 0.393], ["Ge", 0.8811, 0.6213, 0.3839], ["Si", 0.9958, 0.2464, 0.3474], ["Ge", 0.2444, 0.9977, 0.3468], ["Si", 0.0018, 0.7516, 0.3441], ["Ge", 0.2469, 0.4974, 0.3473], ["Si", 0.4969, 0.2456, 0.345], ["Ge", 0.7475, 0.0029, 0.3496], ["Si", 0.5019, 0.7512, 0.3472], ["Ge", 0.7451, 0.4958, 0.3448], ["Si", 0.1223, 0.125, 0.3023], ["Ge", 0.3778, 0.375, 0.3023], ["Si", 0.1223, 0.625, 0.3023], ["Ge", 0.3778, 0.875, 0.3023], ["Si", 0.6223, 0.125, 0.3023], ["Ge", 0.8778, 0.375, 0.3023], ["Si", 0.6223, 0.625, 0.3023], ["Ge", 0.8778, 0.875, 0.3023], ["Si", 0.0027, 0.0, 0.2591], ["Ge", 0.2472, 0.25, 0.2591], ["Si", 0.0027, 0.5, 0.2591], ["Ge", 0.2472, 0.75, 0.2591], ["Si", 0.5027, 0.0, 0.2591], ["Ge", 0.7472, 0.25, 0.2591], ["Si", 0.5027, 0.5, 0.2591], ["Ge", 0.7472, 0.75, 0.2591], ["Si", 0.1223, 0.375, 0.2159], ["Ge", 0.3778, 0.125, 0.2159], ["Si", 0.1223, 0.875, 0.2159], ["Ge", 0.3778, 0.625, 0.2159], ["Si", 0.6223, 0.375, 0.2159], ["Ge", 0.8778, 0.125, 0.2159], ["Si", 0.6223, 0.875, 0.2159], ["Ge", 0.8778, 0.625, 0.2159], ["Si", 0.0027, 0.25, 0.1727], ["Ge", 0.2472, 0.0, 0.1727], ["Si", 0.0027, 0.75, 0.1727], ["Ge", 0.2472, 0.5, 0.1727], ["Si", 0.5027, 0.25, 0.1727], ["Ge", 0.7472, 0.0, 0.1727], ["Si", 0.5027, 0.75, 0.1727], ["Ge", 0.7472, 0.5, 0.1727], ["Si", 0.1223, 0.125, 0.1296], ["Ge", 0.3778, 0.375, 0.1296], ["Si", 0.1223, 0.625, 0.1296], ["Ge", 0.3778, 0.875, 0.1296], ["Si", 0.6223, 0.125, 0.1296], ["Ge", 0.8778, 0.375, 0.1296], ["Si", 0.6223, 0.625, 0.1296], ["Ge", 0.8778, 0.875, 0.1296], ["Si", 0.0047, 0.9962, 0.0867], ["Ge", 0.2472, 0.2547, 0.0886], ["Si", 0.0018, 0.4993, 0.0853], ["Ge", 0.2551, 0.7464, 0.0841], ["Si", 0.5007, 0.0001, 0.0859], ["Ge", 0.7525, 0.2512, 0.0849], ["Si", 0.508, 0.4974, 0.0845], ["Ge", 0.7502, 0.7474, 0.085], ["Si", 0.1238, 0.3712, 0.044], ["Ge", 0.3861, 0.1453, 0.0463], ["Si", 0.125, 0.8753, 0.0429], ["Ge", 0.3925, 0.6227, 0.0391], ["Si", 0.6352, 0.3813, 0.0394], ["Ge", 0.8887, 0.1249, 0.0439], ["Si", 0.62, 0.8706, 0.0433], ["Ge", 0.882, 0.6238, 0.0397], ["Si", 0.0213, 0.2346, 0.9994], ["Ge", 0.2341, 0.0372, 0.008], ["Si", 0.0336, 0.7247, 0.0003], ["Ge", 0.2438, 0.5021, 0.9998], ["Si", 0.5367, 0.233, 0.0003], ["Ge", 0.7373, 0.0146, 0.0049], ["Si", 0.5356, 0.7303, 0.9951], ["Ge", 0.7459, 0.5209, 0.9888], ["O", 0.5394, 0.6853, 0.8562], ["Sc", 0.6419, 0.1717, 0.7394], ["O", 0.2511, 0.8853, 0.8068], ["O", 0.6633, 0.5712, 0.5215], ["O", 0.7503, 0.7231, 0.6578], ["O", 0.5328, 0.9549, 0.8153], ["Sc", 0.1351, 0.2758, 0.6518], ["Ta", 0.739, 0.8902, 0.6569], ["O", 0.5544, 0.5745, 0.7202], ["O", 0.4115, 0.9177, 0.8814], ["O", 0.2047, 0.3559, 0.7961], ["O", 0.2794, 0.3894, 0.6314], ["O", 0.9751, 0.5999, 0.639], ["O", 0.1013, 0.8242, 0.6674], ["Ta", 0.4224, 0.5559, 0.8564], ["O", 0.91, 0.3722, 0.8489], ["Sc", 0.3663, 0.0513, 0.6936], ["O", 0.9106, 0.0407, 0.7369], ["O", 0.6294, 0.126, 0.9907], ["O", 0.474, 0.7883, 0.9548], ["O", 0.2847, 0.2102, 0.6836], ["Sc", 0.4155, 0.817, 0.8292], ["Ta", 0.284, 0.0406, 0.5922], ["O", 0.803, 0.2444, 0.7196], ["O", 0.948, 0.313, 0.9666], ["O", 0.691, 0.8432, 0.5414], ["O", 0.0714, 0.146, 0.7756], ["O", 0.2792, 0.1956, 0.9189], ["O", 0.6455, 0.3019, 0.578], ["O", 0.4224, 0.6402, 0.6545], ["O", 0.442, 0.5163, 0.5622], ["O", 0.9656, 0.0516, 0.91], ["O", 0.3026, 0.6723, 0.8435], ["O", 0.5065, 0.0338, 0.7334], ["Sc", 0.941, 0.3994, 0.9118], ["O", 0.4987, 0.1696, 0.6606], ["Sc", 0.1488, 0.4689, 0.7514], ["O", 0.0219, 0.5777, 0.7899], ["O", 0.6313, 0.9615, 0.6211], ["O", 0.8913, 0.9635, 0.8387], ["Ta", 0.3633, 0.5314, 0.612], ["O", 0.6344, 0.6459, 0.5989], ["Sc", 0.5798, 0.4129, 0.5232], ["O", 0.7826, 0.9659, 0.9561], ["O", 0.4988, 0.7397, 0.4921], ["O", 0.121, 0.1117, 0.4471], ["O", 0.7585, 0.4803, 0.7716], ["O", 0.4672, 0.4764, 0.8064], ["Sc", 0.3739, 0.6178, 0.7216], ["O", 0.4185, 0.1296, 0.5788], ["O", 0.1364, 0.1228, 0.6048], ["O", 0.3263, 0.9646, 0.6408], ["O", 0.6872, 0.9269, 0.7084], ["O", 0.116, 0.6149, 0.4429], ["Ta", 0.5905, 0.9033, 0.7628], ["O", 0.3105, 0.4139, 0.8654], ["O", 0.2451, 0.6252, 0.7648], ["Sc", 0.1403, 0.7268, 0.8021], ["Sc", 0.826, 0.6197, 0.606], ["Sc", 0.5919, 0.4426, 0.7611], ["O", 0.8439, 0.4621, 0.5666], ["O", 0.4999, 0.4314, 0.6411], ["Sc", 0.3794, 0.3084, 0.8147], ["O", 0.2875, 0.4319, 0.9532], ["O", 0.0656, 0.3467, 0.7035], ["Ta", 0.212, 0.0434, 0.7894], ["Ta", 0.121, 0.6673, 0.6493], ["O", 0.7998, 0.5892, 0.8494], ["Ta", 0.9445, 0.0973, 0.6168], ["Sc", 0.0502, 0.9519, 0.7075], ["Ta", 0.3775, 0.8471, 0.5095], ["O", 0.1524, 0.1002, 0.8461], ["O", 0.8959, 0.9558, 0.652], ["Sc", 0.5837, 0.1365, 0.6086], ["O", 0.2221, 0.6307, 0.6026], ["Ta", 0.7949, 0.3443, 0.6048], ["O", 0.3479, 0.9822, 0.9746], ["Sc", 0.8662, 0.8622, 0.525], ["Ta", 0.0937, 0.6953, 0.911], ["Ta", 0.8646, 0.9369, 0.7835], ["Ta", 0.1258, 0.112, 0.905], ["Ta", 0.9632, 0.2248, 0.7311], ["O", 0.4645, 0.2393, 0.8666], ["O", 0.0293, 0.1307, 0.677], ["O", 0.3448, 0.4308, 0.7202], ["O", 0.995, 0.7707, 0.9533], ["O", 0.7897, 0.5052, 0.9357], ["O", 0.6129, 0.1202, 0.4498], ["O", 0.5571, 0.3221, 0.715], ["O", 0.4391, 0.9754, 0.4763], ["O", 0.2518, 0.7802, 0.4792], ["O", 0.3447, 0.1368, 0.7915], ["O", 0.2172, 0.0002, 0.7298], ["Sc", 0.6924, 0.6472, 0.8942], ["O", 0.7647, 0.807, 0.8936], ["O", 0.7434, 0.819, 0.7775], ["O", 0.4396, 0.7958, 0.5636], ["O", 0.753, 0.4607, 0.6431], ["O", 0.1847, 0.9494, 0.9177], ["O", 0.9376, 0.4785, 0.47], ["O", 0.9245, 0.0074, 0.5699], ["O", 0.1195, 0.1345, 0.9784], ["O", 0.2638, 0.942, 0.5463], ["O", 0.4946, 0.2876, 0.9568], ["O", 0.0519, 0.5375, 0.9064], ["Ta", 0.3375, 0.8728, 0.9289], ["O", 0.4734, 0.7831, 0.762], ["O", 0.6394, 0.6018, 0.436], ["Sc", 0.6047, 0.5804, 0.6608], ["O", 0.817, 0.7341, 0.4771], ["Ta", 0.8158, 0.9682, 0.8979], ["O", 0.9673, 0.3475, 0.7747], ["O", 0.7796, 0.1618, 0.6206], ["O", 0.1314, 0.6191, 0.9872], ["O", 0.9506, 0.9527, 0.478], ["O", 0.1879, 0.5827, 0.6916], ["Ta", 0.4188, 0.3277, 0.6796], ["Sc", 0.5833, 0.1235, 0.8366], ["Sc", 0.8434, 0.5732, 0.5111], ["O", 0.2587, 0.7183, 0.9238], ["O", 0.6408, 0.6434, 0.9753], ["O", 0.7009, 0.3247, 0.4872], ["O", 0.5747, 0.2556, 0.7908], ["O", 0.7026, 0.0762, 0.8793], ["O", 0.8928, 0.7017, 0.5547], ["O", 0.0665, 0.2711, 0.8917], ["O", 0.4772, 0.4476, 0.4731], ["Sc", 0.0667, 0.2754, 0.8257], ["O", 0.497, 0.4885, 0.9036], ["O", 0.7145, 0.0514, 0.782], ["Ta", 0.8801, 0.4978, 0.8098], ["Ta", 0.5872, 0.716, 0.5471], ["Ta", 0.3814, 0.3304, 0.9143], ["O", 0.0636, 0.754, 0.8596], ["O", 0.0177, 0.8577, 0.7668], ["O", 0.9642, 0.2798, 0.6131]]}, "structure_after_r2scan": {"lattice_angstrom": [[11.106, 0.0, 0.0], [0.0, 11.106, 0.0], [0.0, 0.0, 32.146]], "sites_fractional": [["Si", 0.0103, 0.0132, 0.4388], ["Ge", 0.2258, 0.2326, 0.4496], ["Si", 0.0165, 0.5121, 0.4297], ["Ge", 0.2181, 0.7266, 0.4274], ["Si", 0.5098, 0.0261, 0.4339], ["Ge", 0.7087, 0.2498, 0.4389], ["Si", 0.5228, 0.5116, 0.4312], ["Ge", 0.7397, 0.7237, 0.4287], ["Si", 0.1258, 0.3627, 0.3911], ["Ge", 0.3633, 0.1348, 0.3918], ["Si", 0.1099, 0.8796, 0.3892], ["Ge", 0.3782, 0.6207, 0.3899], ["Si", 0.6124, 0.3718, 0.3851], ["Ge", 0.8717, 0.1318, 0.396], ["Si", 0.617, 0.8774, 0.3922], ["Ge", 0.8817, 0.6187, 0.3836], ["Si", 0.9984, 0.2482, 0.3481], ["Ge", 0.2464, 0.9996, 0.3475], ["Si", 0.0017, 0.751, 0.3444], ["Ge", 0.2446, 0.4947, 0.3474], ["Si", 0.4945, 0.243, 0.3454], ["Ge", 0.7474, 0.0025, 0.3493], ["Si", 0.5012, 0.7501, 0.3473], ["Ge", 0.7448, 0.4947, 0.3448], ["Si", 0.1223, 0.125, 0.3023], ["Ge", 0.3778, 0.375, 0.3023], ["Si", 0.1223, 0.625, 0.3023], ["Ge", 0.3778, 0.875, 0.3023], ["Si", 0.6223, 0.125, 0.3023], ["Ge", 0.8778, 0.375, 0.3023], ["Si", 0.6223, 0.625, 0.3023], ["Ge", 0.8778, 0.875, 0.3023], ["Si", 0.0027, 0.0, 0.2591], ["Ge", 0.2472, 0.25, 0.2591], ["Si", 0.0027, 0.5, 0.2591], ["Ge", 0.2472, 0.75, 0.2591], ["Si", 0.5027, 0.0, 0.2591], ["Ge", 0.7472, 0.25, 0.2591], ["Si", 0.5027, 0.5, 0.2591], ["Ge", 0.7472, 0.75, 0.2591], ["Si", 0.1223, 0.375, 0.2159], ["Ge", 0.3778, 0.125, 0.2159], ["Si", 0.1223, 0.875, 0.2159], ["Ge", 0.3778, 0.625, 0.2159], ["Si", 0.6223, 0.375, 0.2159], ["Ge", 0.8778, 0.125, 0.2159], ["Si", 0.6223, 0.875, 0.2159], ["Ge", 0.8778, 0.625, 0.2159], ["Si", 0.0027, 0.25, 0.1727], ["Ge", 0.2472, 0.0, 0.1727], ["Si", 0.0027, 0.75, 0.1727], ["Ge", 0.2472, 0.5, 0.1727], ["Si", 0.5027, 0.25, 0.1727], ["Ge", 0.7472, 0.0, 0.1727], ["Si", 0.5027, 0.75, 0.1727], ["Ge", 0.7472, 0.5, 0.1727], ["Si", 0.1223, 0.125, 0.1296], ["Ge", 0.3778, 0.375, 0.1296], ["Si", 0.1223, 0.625, 0.1296], ["Ge", 0.3778, 0.875, 0.1296], ["Si", 0.6223, 0.125, 0.1296], ["Ge", 0.8778, 0.375, 0.1296], ["Si", 0.6223, 0.625, 0.1296], ["Ge", 0.8778, 0.875, 0.1296], ["Si", 0.0025, 0.9974, 0.0867], ["Ge", 0.2464, 0.2552, 0.089], ["Si", 0.9998, 0.4998, 0.0853], ["Ge", 0.2533, 0.7477, 0.0843], ["Si", 0.499, 0.0006, 0.0862], ["Ge", 0.7509, 0.2521, 0.0849], ["Si", 0.5059, 0.4989, 0.0847], ["Ge", 0.7487, 0.7481, 0.0853], ["Si", 0.1206, 0.3694, 0.0443], ["Ge", 0.382, 0.1435, 0.0462], ["Si", 0.1226, 0.8754, 0.0425], ["Ge", 0.3872, 0.6221, 0.0389], ["Si", 0.6313, 0.3814, 0.0393], ["Ge", 0.8846, 0.1239, 0.043], ["Si", 0.6173, 0.8704, 0.0434], ["Ge", 0.879, 0.6248, 0.0394], ["Si", 0.0187, 0.2342, 0.9996], ["Ge", 0.2306, 0.0367, 0.0076], ["Si", 0.0308, 0.7248, 0.0005], ["Ge", 0.2379, 0.5003, 0.0007], ["Si", 0.5314, 0.2326, 0.0013], ["Ge", 0.7324, 0.013, 0.0047], ["Si", 0.53, 0.7308, 0.9963], ["Ge", 0.7411, 0.5224, 0.9893], ["O", 0.5358, 0.6807, 0.8558], ["Sc", 0.6365, 0.1736, 0.7379], ["O", 0.2469, 0.8835, 0.8057], ["O", 0.6632, 0.5667, 0.5206], ["O", 0.7483, 0.7254, 0.6551], ["O", 0.5281, 0.9519, 0.8139], ["Sc", 0.1314, 0.279, 0.6513], ["Ta", 0.7355, 0.8926, 0.6545], ["O", 0.5524, 0.5749, 0.7198], ["O", 0.4078, 0.9132, 0.8804], ["O", 0.1979, 0.3551, 0.7948], ["O", 0.2778, 0.3943, 0.6316], ["O", 0.9768, 0.6063, 0.6382], ["O", 0.1041, 0.8329, 0.6647], ["Ta", 0.4153, 0.5542, 0.857], ["O", 0.9105, 0.3786, 0.849], ["Sc", 0.3649, 0.054, 0.6915], ["O", 0.9073, 0.0419, 0.7361], ["O", 0.6255, 0.1268, 0.992], ["O", 0.468, 0.7898, 0.9562], ["O", 0.2823, 0.2136, 0.6828], ["Sc", 0.4117, 0.8142, 0.828], ["Ta", 0.2838, 0.0463, 0.5901], ["O", 0.7982, 0.2411, 0.7159], ["O", 0.9466, 0.3127, 0.9665], ["O", 0.6923, 0.8432, 0.5425], ["O", 0.0729, 0.1451, 0.7731], ["O", 0.2705, 0.1943, 0.9179], ["O", 0.645, 0.304, 0.5776], ["O", 0.4249, 0.6434, 0.6537], ["O", 0.4413, 0.513, 0.5612], ["O", 0.959, 0.0485, 0.9095], ["O", 0.2977, 0.672, 0.8439], ["O", 0.5032, 0.0359, 0.7321], ["Sc", 0.9387, 0.4008, 0.9121], ["O", 0.4973, 0.1752, 0.6601], ["Sc", 0.1579, 0.4722, 0.7487], ["O", 0.02, 0.5735, 0.7865], ["O", 0.6261, 0.9659, 0.62], ["O", 0.8838, 0.9664, 0.8368], ["Ta", 0.3644, 0.534, 0.6109], ["O", 0.634, 0.6414, 0.5975], ["Sc", 0.5765, 0.4097, 0.5224], ["O", 0.7707, 0.9675, 0.9545], ["O", 0.5054, 0.7418, 0.4906], ["O", 0.1173, 0.1067, 0.4491], ["O", 0.7533, 0.4767, 0.7709], ["O", 0.4604, 0.4754, 0.8069], ["Sc", 0.3765, 0.6271, 0.7206], ["O", 0.4156, 0.1401, 0.5781], ["O", 0.1349, 0.1249, 0.6039], ["O", 0.3278, 0.9693, 0.6382], ["O", 0.6816, 0.9222, 0.7064], ["O", 0.1151, 0.6133, 0.4426], ["Ta", 0.5865, 0.9036, 0.7611], ["O", 0.3024, 0.4129, 0.8652], ["O", 0.2461, 0.6282, 0.7643], ["Sc", 0.1339, 0.7267, 0.8007], ["Sc", 0.827, 0.6183, 0.6052], ["Sc", 0.5853, 0.4426, 0.7618], ["O", 0.8462, 0.4603, 0.5659], ["O", 0.4991, 0.4345, 0.6406], ["Sc", 0.3712, 0.3091, 0.8148], ["O", 0.2789, 0.4286, 0.9537], ["O", 0.0631, 0.3471, 0.7041], ["Ta", 0.2103, 0.0424, 0.7885], ["Ta", 0.1226, 0.6748, 0.6473], ["O", 0.7995, 0.5909, 0.8472], ["Ta", 0.9449, 0.0965, 0.6161], ["Sc", 0.0501, 0.9541, 0.7068], ["Ta", 0.3797, 0.8446, 0.5082], ["O", 0.1467, 0.0977, 0.845], ["O", 0.8925, 0.9589, 0.6521], ["Sc", 0.5808, 0.141, 0.6074], ["O", 0.2248, 0.6351, 0.6015], ["Ta", 0.7953, 0.3446, 0.6042], ["O", 0.3414, 0.9872, 0.972], ["Sc", 0.8662, 0.8582, 0.5245], ["Ta", 0.0899, 0.6982, 0.9105], ["Ta", 0.8589, 0.9367, 0.782], ["Ta", 0.1202, 0.109, 0.904], ["Ta", 0.9575, 0.2237, 0.7302], ["O", 0.4571, 0.2394, 0.8665], ["O", 0.0296, 0.1308, 0.6762], ["O", 0.3402, 0.4357, 0.7196], ["O", 0.9908, 0.7701, 0.9535], ["O", 0.7854, 0.5076, 0.9359], ["O", 0.6114, 0.1209, 0.4484], ["O", 0.5499, 0.3247, 0.7153], ["O", 0.4395, 0.9745, 0.4753], ["O", 0.254, 0.7747, 0.4793], ["O", 0.3435, 0.1347, 0.7926], ["O", 0.2192, 0.9993, 0.7289], ["Sc", 0.6934, 0.647, 0.8923], ["O", 0.7627, 0.8068, 0.8922], ["O", 0.7378, 0.8184, 0.7764], ["O", 0.4404, 0.7877, 0.5622], ["O", 0.7544, 0.461, 0.6427], ["O", 0.1778, 0.9449, 0.9162], ["O", 0.9396, 0.474, 0.4695], ["O", 0.9263, 0.0016, 0.5703], ["O", 0.1145, 0.1327, 0.9782], ["O", 0.2703, 0.9437, 0.5451], ["O", 0.4847, 0.2823, 0.9574], ["O", 0.0493, 0.5399, 0.9074], ["Ta", 0.3336, 0.8721, 0.9283], ["O", 0.4677, 0.7833, 0.7593], ["O", 0.6383, 0.5996, 0.4349], ["Sc", 0.6056, 0.5823, 0.6604], ["O", 0.8138, 0.7292, 0.4776], ["Ta", 0.8085, 0.9699, 0.8969], ["O", 0.9499, 0.3352, 0.7758], ["O", 0.7805, 0.1616, 0.6182], ["O", 0.1272, 0.6184, 0.9882], ["O", 0.946, 0.9482, 0.4769], ["O", 0.1884, 0.5925, 0.6904], ["Ta", 0.415, 0.3318, 0.6787], ["Sc", 0.5718, 0.1236, 0.8359], ["Sc", 0.8443, 0.5676, 0.5103], ["O", 0.2542, 0.7171, 0.9247], ["O", 0.6355, 0.6442, 0.9769], ["O", 0.701, 0.3224, 0.487], ["O", 0.57, 0.2554, 0.7904], ["O", 0.695, 0.0768, 0.8774], ["O", 0.8937, 0.6977, 0.5538], ["O", 0.0571, 0.2667, 0.8908], ["O", 0.4765, 0.4458, 0.4722], ["Sc", 0.0599, 0.2729, 0.8247], ["O", 0.4865, 0.4852, 0.9049], ["O", 0.7092, 0.0498, 0.7791], ["Ta", 0.8783, 0.4967, 0.8078], ["Ta", 0.59, 0.7133, 0.5456], ["Ta", 0.3736, 0.3304, 0.9149], ["O", 0.0583, 0.7515, 0.8583], ["O", 0.0131, 0.8569, 0.7652], ["O", 0.964, 0.2813, 0.6135]]}, "definitions": "The barrier for holes is the channel's valence edge less the insulator's, and that for electrons is the insulator's conduction edge less the channel's. By our own rule, the glass's valence edge passes over one filled level for every 20 anions, which in oxides usually puts it 0.2 to 0.7 eV under the highest, and with nitrogen can put it further. Its conduction edge passes over up to as many empty levels that are spread over fewer than ten atoms.", "run_times": ["r²SCAN and HSE06 on the channel's crystal in our DFT code (8 atoms): 40 s on 16 vCPUs (AMD EPYC).", "melt, quench and vibrations of the glass with PET-MAD, 6 runs (102 atoms): 1,487 to 1,581 s each on 4 vCPUs (AMD EPYC).", "r²SCAN relaxation of the glass in our DFT code, 6 runs (102 atoms): 207 to 460 s each on 16 vCPUs (AMD EPYC).", "levels of the glass in our DFT code, once with HSE06 and twice with dielectric-dependent PBE0, 6 runs (102 atoms): 228 to 411 s each on 16 vCPUs (AMD EPYC).", "melt and quench of the insulator on the channel with PET-MAD, 10 runs (224 atoms): 568 to 1,535 s each on 16 vCPUs (AMD EPYC, Intel Xeon).", "r²SCAN relaxation of the stack in our DFT code, 10 runs (224 atoms): 166 to 635 s each on 16 vCPUs (AMD EPYC, Intel Xeon)."]}